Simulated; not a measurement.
{"formula": "Cs2LiEuCl6", "space_group": "Fm-3m", "property": "relaxed structure and formation energy", "method": {"name": "r²SCAN+rVV10", "program": "dft"}, "notes": ["A learned potential took the relaxation's first steps, and DFT finished it. No distortion of lower symmetry was looked for, except any that an order of spins or orbitals brings, so the crystal may be unstable against one.", "The hull is built from a list of measured and predicted phases of these elements, in the same method. Most of those were relaxed by a learned potential and then loosely by DFT, which in a few left the potential's cell as it was.", "Our list of phases has no other structure of this formula, so none was compared.", "r²SCAN puts Eu's filled 4f levels too high, which narrows the gap of a compound of divalent Eu or closes it, and its volume can be 5% too small. It also binds trivalent Eu too weakly, by about 0.6 eV for each Eu atom beyond its usual error, in our test against measurement.", "Beside the open 4f shell of trivalent Ce, Eu or Yb, the gap in r²SCAN+rVV10 usually opens at the 4f levels, and was 4 to 8 times too narrow in our tests on five oxides.", "r²SCAN+rVV10 can choose the wrong magnetic order, or give one to a crystal that really has none."], "caution": "Some of these results are doubtful; see the notes after them.", "structure": {"cell": {"a": 10.459}, "sites": [["Cs", "8c", 0.25, 0.25, 0.25], ["Li", "4a", 0, 0, 0], ["Eu", "4b", 0.5, 0.5, 0.5], ["Cl", "24e", 0.2444, 0, 0]], "relaxed_in": "r²SCAN+rVV10", "before_relaxation": {"source": "a calculated one from the Alexandria database", "space_group": "Fm-3m", "cell": {"a": 10.708}, "sites": [["Cs", "8c", 0.25, 0.25, 0.25], ["Li", "4a", 0, 0, 0], ["Eu", "4b", 0.5, 0.5, 0.5], ["Cl", "24e", 0.2456, 0, 0]]}}, "values": {"formation_energy_eV_per_atom": -2.374, "energy_above_hull_meV_per_atom": 0, "cohesive_energy_eV_per_atom": 3.72, "band_gap_eV": 0.34, "gap_is_direct": false, "least_direct_gap_eV": 0.41, "density_g_per_cm3": 3.7, "volume_Å3_per_atom": 28.6, "magnetic_order": "ferromagnetic", "kind_of_order_is_decided_in_this_method": false, "net_moment_μB_per_formula_unit": 6.0, "dimensions_of_bonding": 3, "is_polar": false, "nearest_neighbours_Å": {"Li–Cl": 2.56, "Eu–Cl": 2.67, "Cs–Cl": 3.7}, "neighbours": {"Cs": "12 Cl at 3.70 Å [CsCl₁₂ cuboctahedron]", "Li": "6 Cl at 2.56 Å [LiCl₆ octahedron]", "Eu": "6 Cl at 2.67 Å [EuCl₆ octahedron]", "Cl": "1 Li at 2.56 Å, 1 Eu at 2.67 Å and 4 Cs at 3.70 Å"}, "lowest_mixture_of_other_formulas": [{"formula": "Cs2EuCl5", "space_group": "Pnma", "share_of_atoms": 0.8, "formation_energy_eV_per_atom": -2.415, "structure_is_by_analogy": true}, {"formula": "LiCl", "space_group": "Fm-3m", "share_of_atoms": 0.2, "formation_energy_eV_per_atom": -2.126, "structure_is_from": "the Materials Project"}], "energy_above_that_mixture_meV_per_atom": -17}, "notes_on_the_results": {"notes": ["Another state ties with parallel spins, which are shown by convention.", "Through its 6 Cl, Li shares corners with 6 Eu. Through its 6 Cl, Eu shares corners with 6 Li. That count leaves out Cs.", "The formation energy is relative to bcc Cs, bcc Li, distorted bcc Eu (antiferromagnetic in r²SCAN+rVV10) and Cl₂ molecules.", "The relaxed crystal is itself among the listed phases, one built by analogy with a form of Cs₂LiSmCl₆.", "Its Eu has a moment of about 6 μB, which marks it as trivalent, or nearly so. The real trivalent ion has no moment in its ground state, since its orbital moment, which is left out here, cancels its spin. r²SCAN+rVV10 also puts its one empty majority-spin 4f level at or just above the Fermi level, which closes any real gap or makes it far too narrow.", "The magnetic order is undecided, since the lowest states are too close to rank with confidence.", "A distortion to a lower symmetry strains the crystal by up to 0.9%, which is averaged out in the structure that is given.", "The band gap is indirect, from Γ to L. Both edges of the gap belong to the majority spin. The least direct gap within one spin lies at L."], "on_the_method": {"known_error": "On compounds with a large volume per atom in our tests, it missed measured formation enthalpies by 0.06 eV per atom and volumes by 1.7% on average. Its competing phases and elements may have used any of our builds. Put on one zero, their energies agreed within 0.13 meV per atom in nine of ten, but about one magnetic run in fifty ended in another state."}}, "run_times": {"relaxation_and_ground_state": ["The learned potential PET-OMat, first guess at the structure, which DFT may not use (10 atoms): 8 s on 4 vCPUs (AMD EPYC).", "r²SCAN+rVV10 single point, 7 runs (spin-polarised): from 18 s (10 atoms, 4×4×4 k-mesh, light settings) to 60 s (20 atoms, 32 k-points, light settings) on 4 vCPUs, summing to 3.6 min.", "r²SCAN+rVV10 single point, 3 runs (spin-polarised): from 12 s (10 atoms, 7×7×7 k-mesh) to 81 s (20 atoms, 150 k-points) on 16 vCPUs, summing to 2.0 min.", "r²SCAN+rVV10 relaxation, 3 runs (spin-polarised): from 47 s (10 atoms, 5×5×5 k-mesh, 5 steps) to 57 s (20 atoms, 36 k-points, 4 steps) on 16 vCPUs (Intel Xeon), summing to 2.6 min.", "r²SCAN+rVV10 single point, 4 runs (10 atoms, spin-polarised): from 7 s (50 k-points, light settings) to 30 s (4×4×4 k-mesh, light settings) on 4 vCPUs, summing to 65 s.", "r²SCAN+rVV10 single point, 3 runs (20 atoms, spin-polarised): from 14 s (32 k-points, light settings) to 20 s (75 k-points) on 16 vCPUs, summing to 50 s.", "r²SCAN+rVV10 relaxation (10 atoms, 4×4×4 k-mesh, spin-polarised, 5 steps): 12 s on 16 vCPUs (Intel Xeon).", "r²SCAN+rVV10 single point with band energies, 3 runs (10 atoms, 5×5×5 k-mesh, spin-polarised): from 8 s (bands at 61 k-points) to 14 s (bands at 12 k-points) on 16 vCPUs, summing to 36 s.", "Together these used 2.0 vCPU-hours."]}}